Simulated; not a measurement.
{"property": "adsorption energy", "adsorbate": "BI3", "adsorbate_name": "boron triiodide", "adsorbate_formula": "BI3", "surface": "bare Cu(111)", "series": ["Adsorption of compounds of B on bare Cu(111), changing the ligands", "Adsorption of the compounds MI3 on bare Cu(111), changing the central atom M", "Adsorption of BI3 on the metals, nitrides and oxides that meet in selective deposition, changing the surface"], "definition": "The energy of the slab with one adsorbate, less those of the relaxed clean slab and the free adsorbate, so that a negative one means binding. It has no zero-point, thermal or spin–orbit term.", "method": "Plane-wave PAW DFT, with a dipole correction and Gaussian smearing of 0.2 eV, extrapolated to none. r²SCAN+rVV10 relaxed the slabs at a cutoff of 570 eV with a shifted 2×2 mesh, and their energies are single points with a shifted 4×4 mesh. rev-vdW-DF2 and vdW-DF2 each relaxed the lowest structure and its references again, with no search of its own (so a looser form may be lower in it) and with the slab scaled to its own lattice, at 510 eV (570 for vdW-DF2). The free adsorbate is in a box, at Γ with 0.01 eV of smearing. The DFT code's cutoffs are the middle of a smooth edge, and its single points have its search for lower electronic states. The slab's runs have no spin.", "slab": "The slab was cut from the bulk crystal, with 4 atomic layers. The lowest 2 are held at the bulk's places. Its cell has 64 Cu, and one adsorbate on one side, which is 1.14 per nm².", "search": "The learned potential PET-MAD with D3 and another learned potential proposed poses from 208 starts and 48 further moves. DFT took a few steps in 17 trials, and went on to relax 4. The search was for the whole molecule, and didn't look for its reactions, whose products may lie much lower. Starts were put in contact, so a barrier may lie between the gas and a structure here.", "known_errors": "Against 16 measured energies of NH₃ and small organic molecules on Cu, Ag, Au and Pt, r²SCAN+rVV10 failed our check. It missed them by 0.22 eV on average (31% of their mean), always binding too strongly, and changes between like cases by 0.22 eV (42%). The other methods' errors in the energies were 11% in rev-vdW-DF2, 34% in vdW-DF2 and 55% in RPBE (4 cases). None of those adsorbates had B. Against the RPA on its own structures, on Cu, Ru, Mo and TiN, r²SCAN+rVV10 bound molecules more strongly by 0.42 eV on average (44%, in 38 cases), and atoms and radicals by 0.45 eV (12%, in 17). rev-vdW-DF2 did so by 21% and 13%. In 70 random cases, two searches that were at least as thorough as this one differed by over 0.05 eV in five (by up to 1.2 eV, or about 50%), and in a sixth only one of them found a minimum with the molecule whole. So a lower structure is missed in a few per cent or more. In 25 cases, 1.3 to 2 times the area moved the energy by 0.02 eV on average (1%), and 0.19 at most. On ten metallic faces two more held layers moved CO's and O's energies by 0.06 eV on average (2%), and by 0.13 at most.", "adsorption_energy_eV": {"r²SCAN+rVV10": -2.43, "rev-vdW-DF2": -1.91, "vdW-DF2": null}, "why_null": {"vdW-DF2": "It didn't keep this form in that functional. It is split into BI2 (bonded to the surface's Cu) and I (bonded to the surface's Cu). Within the adsorbate 1 B–I bond opened."}, "agreement": "The 2 functionals agree on the sign. They span 0.52 eV, or 21% of r²SCAN+rVV10's value.", "lower_product_from_another_start": {"about": "So in r²SCAN+rVV10 the whole adsorbate is at best metastable. The barrier to this wasn't calculated and may be high, and other products may lie lower.", "binding": "It is split into BI (bonded to the surface's Cu) and 2 × I (bonded to the surface's Cu). Within the adsorbate 2 B–I bonds opened.", "energy_from_the_same_zero_eV": {"r²SCAN+rVV10": -3.65, "rev-vdW-DF2": -2.99, "vdW-DF2": -1.89}}, "log10_of_the_desorption_rate_per_s": {"about": "Only an estimate, which takes the binding energy for the barrier. Its prefactor of 1e16 per second is assumed, and could be off by two or three powers of ten. Each 0.1 eV of error in the energy is about another, and r²SCAN+rVV10 mostly binds too strongly, so the true rate is probably higher, and may lie outside the range. A reaction may come first.", "150 °C": {"r²SCAN+rVV10": -13, "range_over_the_functionals": [-13, -7]}, "300 °C": {"r²SCAN+rVV10": -5, "range_over_the_functionals": [-5, -1]}}, "in_r²SCAN+rVV10": {"geometry": {"about": "A bond here is a distance within 0.4 Å of the sum of two covalent radii, or 0.3 Å with H.", "binding": "Its B is bonded to 3 Cu of the surface; 2 of its I are each bonded to 3 Cu of the surface; 1 of its I is bonded to 2 Cu of the surface.", "bonds_to_the_surface": {"adsorbate B (which had bonds to 3 I) to surface Cu": {"ang": [2.15, 2.16, 2.17], "bond_index_ICOBI": [0.26, 0.25, 0.25]}, "adsorbate I (which had bonds to 1 B) to surface Cu": {"ang": [2.75, 2.79, 2.8, 2.86, 2.9, 2.96, 3.01, 3.07], "bond_index_ICOBI": [0.08, 0.08, 0.07, 0.1, 0.09, 0.08, 0.07, 0.06]}}, "height_of_its_lowest_B_over_the_outermost_Cu_ang": 1.61, "its_most_changed_bonds_free_and_adsorbed_ang": {"B–I": [[2.119, 2.417], [2.119, 2.369], [2.119, 2.328]]}, "angles_free_and_adsorbed_deg": {"at its bonded B": [[120.0, 120.0, 120.0], [105.2, 106.2, 107.5]]}, "largest_move_in_the_slab_but_for_H_ang": {"Cu": 0.06}, "shortest_distance_to_its_periodic_images_ang": 7.03}, "parts_of_the_energy_eV": {"straining_the_slab": 0.05, "straining_the_adsorbate": 2.14, "joining_the_two_in_those_shapes": -4.62}, "rVV10's_term_within_the_whole_eV": -0.78, "bader_charges_e": {"net_on_the_adsorbate's_atoms": -0.5, "at_its_closest_bonds_before_and_after": {"adsorbate B (which had bonds to 3 I)": [0.59, 0.13], "adsorbate I (which had bonds to 1 B)": [-0.2, -0.21], "surface Cu": [-0.03, 0.08]}}, "dipole_of_the_free_adsorbate_debye": 0.01, "work_function_clean_and_covered_eV": [4.93, 4.21], "d_band_centre_of_the_clean_site_from_the_fermi_level_eV": {"Cu": -2.61}, "vibrations": {"about": "Harmonic and unscaled. The slab is fixed but for atoms bonded to the adsorbate (unless 6.5 or more times as heavy as their partner), so some modes are partly the slab's. The zero-point change is with all of it fixed. The adsorbed list has only modes with over 12% of their kinetic energy on the adsorbate, so it may lack the Cu–I stretching against the surface, in which mostly the slab's lighter atom moves. Modes against the surface are rough, and those under 100 cm⁻¹ aren't listed.", "free_per_cm": [706, 706, 319, 193, 103, 103], "adsorbed_per_cm": [430, 378, 323, 104], "change_of_zero_point_energy_on_adsorption_eV": -0.03}, "structure": {"about": "In Å, from the slab's nearest atom, with z along the outward normal.", "cell_ang": [[10.07, 0.0, 0.0], [-5.035, 8.721, 0.0], [0.0, 0.0, 27.0]], "adsorbate": ["B 1.23 0.71 1.61", "I 2.26 -1.23 2.50", "I -1.03 0.68 2.46", "I 2.27 2.55 2.58"], "nearest_atoms_of_the_slab": ["Cu 0.00 0.00 0.00", "Cu 1.26 2.17 0.01", "Cu 2.50 0.00 -0.01", "Cu 1.24 -2.24 0.02", "Cu -1.31 2.21 0.02", "Cu -2.54 -0.02 0.02", "Cu 3.80 2.19 0.01", "Cu 3.78 -2.19 0.01", "Cu 2.51 4.37 0.00", "Cu 1.26 0.71 -2.05", "Cu -1.28 -2.20 -0.03"]}}, "as_the_other_functionals_relaxed_it": {"rev-vdW-DF2": {"lattice_longer_by_percent": 1.3, "binding": "Its B is bonded to 3 Cu of the surface; 3 of its I are each bonded to 2 Cu of the surface.", "bond_from_its_B_to_Cu_ang": 2.19}}, "orbital_levels_from_the_vacuum_eV": {"about": "An empty level within 1.2 eV of the vacuum is left out.", "r²SCAN+rVV10": {"free_adsorbate": {"highest_filled": -6.55, "lowest_empty": -3.11}}}, "runs_below": "They are those on the slab with its adsorbate, and any that ran out of memory. The references' had like inputs, and are left out with their warnings. The first steps were stopped after six on purpose, which the DFT code can call a failure.", "run_times": ["relaxations with a learned potential, and not DFT (68 atoms): 32 s on one shared H100.", "search for poses with the learned potential PET-MAD-S 1.6.0 and D3 (68 atoms): 1,017 s on 16 vCPUs (AMD EPYC).", "r²SCAN+rVV10 first steps from several poses in the DFT code, 5 runs (68 atoms): 404 to 849 s each on 8 vCPUs (AMD EPYC, Intel Xeon).", "r²SCAN+rVV10 relaxation (68 atoms): 196 s on 8 vCPUs (AMD EPYC).", "r²SCAN+rVV10 forces at displaced structures, for vibrations, in the DFT code (68 atoms): 4,305 s on 8 vCPUs (AMD EPYC).", "r²SCAN+rVV10 single point, 2 runs (68 atoms): 186 to 534 s each on 16 vCPUs (AMD EPYC).", "rev-vdW-DF2 relaxation, 2 runs (68 atoms): 65 to 111 s each on 8 vCPUs (AMD EPYC).", "rev-vdW-DF2 single point, 2 runs (68 atoms): 43 to 87 s each on 16 vCPUs (AMD EPYC).", "vdW-DF2 relaxation, 2 runs (68 atoms): 99 to 306 s each on 8 vCPUs (AMD EPYC).", "vdW-DF2 single point, 2 runs (68 atoms): 60 to 112 s each on 16 vCPUs (AMD EPYC)."]}